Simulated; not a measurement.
{"formula": "Sr3Zn2Al4", "space_group": "C2/m", "property": "plasma frequency and Fermi velocity", "method": {"name": "r²SCAN", "program": "The DFT code and BoltzTraP2 26.3.1", "known_error": "In our tests on 28 metals, its plasma frequencies missed the measured ones by 13% in the median and were mostly too high, most of all in the magnets Fe and FeSn, at 1.7 and 2.6 times the measured."}, "notes": ["BoltzTraP2 interpolated the bands from 1842 irreducible k-points. The sums over the Fermi surface are at 300 K, without spin–orbit coupling. The plasma frequency is Drude's, unscreened. All electrons are taken to have one mean free path λ, which isn't calculated. Correlations that make electrons heavier are left out."], "caution": "The crystal's structure or ground state is in some doubt; see the notes after the results.", "values": {"plasma_frequency_eV": 3.12, "rms_fermi_velocity_1e5_m_per_s": 5.2, "resistivity_times_mean_free_path_1e-16_ohm_m2": 28.4, "lowest_plasma_frequency_eV": 2.27, "highest_plasma_frequency_eV": 3.73, "resistivity_times_mean_free_path_along_best_axis_1e-16_ohm_m2": 19.8, "resistivity_times_mean_free_path_along_worst_axis_1e-16_ohm_m2": 47.3}, "structure": {"cell": {"a": 11.455, "b": 4.631, "c": 9.046, "beta": 104.6}, "sites": [["Sr", "2a", 0, 0, 0], ["Sr", "4i", 0.3664, 0, 0.3146], ["Zn", "4i", 0.336, 0, 0.6725], ["Al", "4i", 0.0984, 0, 0.4222], ["Al", "4i", 0.2721, 0, 0.9321]], "relaxed_in": "r²SCAN", "starting_structure": "a calculated one from the Alexandria database"}, "ground_state": {"method": "r²SCAN", "program": "dft", "energy_above_hull_meV_per_atom": 52, "magnetic_order": "none"}, "notes_on_the_results": {"notes": ["The plasma frequency is 3.73 eV along b, 3.19 at 3° from [10−1] and 2.27 at 17° from [101], with a root mean square of 3.12. On their own k-mesh, these sums have 0.36 states per eV and atom at the Fermi level.", "The resistivity times λ is 19.8 × 10⁻¹⁶ Ω m² along b, 29.3 at 6° from [10−1] and 47.3 at 20° from [101], with a harmonic mean of 28.4.", "The remaining notes are on the crystal's structure and ground state.", "Started from a learned potential's guess instead, DFT relaxes the crystal into another form, with space group C2/m and 25.16 Å³ per atom, which is 9 meV per atom lower, and which the energy above the hull doesn't count."]}, "run_times": {"this_property": ["r²SCAN single point with band energies, 7 runs (9 atoms, 200 k-points): from 6 s (bands at 320 k-points) to 28 s (bands at 1,842 k-points) on 16 vCPUs (AMD EPYC), summing to 93 s.", "BoltzTraP2, band interpolation and Boltzmann transport, 4 runs (9 atoms, 5 bands): from 4 s (104 irreducible k-points) to 19 s (1,842 irreducible k-points) on 4 vCPUs (AMD EPYC), summing to 33 s.", "Together these used 27 vCPU-minutes."]}}